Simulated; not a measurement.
{"formula": "Co3CrO8", "space_group": "Cc", "property": "Bader charges", "method": {"name": "r²SCAN+U (U = 2.3 eV on Co and 1 eV on Cr), with Bader's analysis of the density", "program": "our DFT code", "known_error": "In our tests on over 100 crystals, our DFT code's and VASP's mean charges of an element differed by 0.01 e in the median, and by about 0.3 e at most, in perchlorates, where our DFT code's match a calculation with all the electrons."}, "notes": ["Sites are numbered by element in the order of the structure's list, and are given only where an element's atoms differ by 0.05 e or more.", "A Bader charge is not an oxidation state: in a salt it's usually smaller, and in an alloy it also counts how the atoms share the space.", "Our own script averages the atoms' charges, and gives any maximum of the density on a bond between two like atoms of a non-metal or metalloid to those atoms.", "The remaining notes are on the crystal's structure and ground state.", "In our tests on oxides, the gap in r²SCAN with a U missed measured ones by 0.5 eV on average, and was about as often too wide as too narrow.", "r²SCAN+U can choose the wrong magnetic order, or give one to a crystal that really has none.", "With a U, an order of the d orbitals can distort a crystal far more than it really does."], "caution": "The crystal's structure or ground state is in some doubt; see the notes after the results.", "structure": {"cell": {"a": 5.56, "b": 9.651, "c": 8.616, "beta": 90.52}, "sites": [["Co", "4a", 0, 0.0836, 0], ["Co", "4a", 0.0043, 0.4157, 0.4972], ["Co", "4a", 0.2508, 0.1678, 0.4997], ["Cr", "4a", 0.2507, 0.3322, 0.2197], ["O", "4a", 0.0013, 0.4145, 0.1078], ["O", "4a", 0.0037, 0.0831, 0.6066], ["O", "4a", 0.0286, 0.2579, 0.3731], ["O", "4a", 0.2479, 0.3348, 0.6092], ["O", "4a", 0.2491, 0.1664, 0.1087], ["O", "4a", 0.2528, 0.4806, 0.3727], ["O", "4a", 0.2536, 0.0012, 0.8907], ["O", "4a", 0.4713, 0.2597, 0.3764]], "relaxed_in": "r²SCAN+U (U = 2.3 eV on Co and 1 eV on Cr)", "starting_structure": "a calculated one from the Materials Project"}, "values": {"mean_charges_e": {"Co": 1.68, "Cr": 2.09, "O": -0.89}, "charges_of_unlike_sites_e": {"O1": -0.94, "O2": -0.94, "O3": -0.87, "O4": -0.86, "O5": -0.94, "O6": -0.87, "O7": -0.85, "O8": -0.87}, "mean_basin_volumes_Å3": {"Co": 6.6, "Cr": 6.9, "O": 11.1}}, "ground_state": {"method": "r²SCAN+U", "program": "our DFT code", "energy_above_hull_meV_per_atom": 200, "magnetic_order": "antiferromagnetic", "kind_of_order_is_decided_in_this_method": false}, "notes_on_the_results": {"notes": ["The remaining notes are on the crystal's structure and ground state.", "The crystal's relaxation began in space group P6_3mc with 24 atoms in the primitive cell, and didn't keep that symmetry.", "The magnetic order is undecided, since the lowest states are too close to rank with confidence.", "The magnetic order is in doubt, since the runs that ranked the orders may have filled the orbitals differently."]}, "run_times": {"this_property": ["Our DFT code, r²SCAN+U single point with Bader charges (24 atoms, 180 k-points, spin-polarised): 3.3 min on 16 vCPUs (AMD EPYC)."]}}